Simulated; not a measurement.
{"formula": "SrCaZnP2", "space_group": "Cmc2_1", "property": "spontaneous polarisation and its reversal", "method": {"name": "r²SCAN, by the Berry phase along a path from a relaxed non-polar structure, at 0 K", "program": "The DFT code, with our own scripts for that structure, the path, the branch and the barrier", "known_error": "In our tests on 22 ferroelectric phases, the polarisation at 0 K was typically 28% from the one measured at finite temperature and usually too high, by half or more in all five with barriers under 5 meV per atom. At worst it was 6.6 times the measured one in SrBi₂Ta₂O₉ and 3.5 times in Sn₂P₂S₆, or 1.9 and 2.3 times other published values, which we took up only after seeing those misses. No measurement tests the barrier or the field."}, "notes": ["The polarisation is the change from the reference, a non-polar structure halfway to the reversed crystal, on the one branch that the Berry phase follows over 6 points of a path from there to the crystal, which are interpolated and not relaxed. It is the charge that this route carries, and one that moves other atoms, or turns whole molecules, can give another size or the opposite sign.", "The reference was relaxed with its symmetry held, and is given with its own axes, origin and order of sites.", "The shifts of the crystal's sites run from the reference to the crystal, and are measured from the mean of the P atoms.", "The reference is the top of the path. Another route could be easier.", "The ideal field comes from the path's steepest slope of the energy against the polarisation, with the whole crystal turning over at once. Real crystals switch at far lower fields, by moving the walls between domains, if they don't break down first.", "The remaining notes are on the crystal's structure and ground state.", "The gap in r²SCAN is typically 20 to 30% too narrow, by our tests."], "caution": "Some of these results are doubtful; see the notes after them.", "structure": {"cell": {"a": 4.147, "b": 16.181, "c": 6.949}, "sites": [["Sr", "4a", 0, 0.203, 0], ["Ca", "4a", 0, 0.028, 0.3146], ["Zn", "4a", 0, 0.4083, 0.1597], ["P", "4a", 0, 0.1625, 0.5717], ["P", "4a", 0, 0.4419, 0.5216]], "relaxed_in": "r²SCAN", "starting_structure": "a calculated one from the Open Quantum Materials Database"}, "values": {"spontaneous_polarisation_μC_per_cm2": 16.4, "switching_barrier_upper_bound_meV_per_atom": 47.0, "polar_well_depth_upper_bound_meV_per_atom": 47.0, "ideal_switching_field_upper_bound_MV_per_cm": 29.4, "its_components_along_the_axes_μC_per_cm2": {"c": 16.4}, "quanta_between_branches_μC_per_cm2": {"c": 47.8}, "shifts_along_the_polarisation_Å": {"Sr": -0.32, "Ca": 0.12, "Zn": 0.79, "P1": 0.17, "P2": -0.17}, "reference_band_gap_eV": 0.76, "reference_energy_above_the_crystal_meV_per_atom": 47.0, "reference_structure": {"space_group": "Cmcm", "cell": {"a": 4.163, "b": 16.187, "c": 7.074}, "sites": [["Sr", "4c", 0, 0.1979, 0.25], ["Ca", "4a", 0, 0, 0], ["Zn", "4c", 0, 0.4078, 0.25], ["P", "4c", 0, 0.5572, 0.25], ["P", "4c", 0, 0.8372, 0.25]]}}, "ground_state": {"method": "r²SCAN", "program": "dft", "energy_above_hull_meV_per_atom": 0, "magnetic_order": "none"}, "notes_on_the_results": {"notes": ["The path has a gap at every point that was calculated.", "The search went on to far references, which take a large shear, or a shift of over 1.2 Å for some atom or 0.56 Å as a root mean square. Their paths' values are printed only for comparison, since a real crystal may well not switch by so long a route.", "A far one, in space group C2/c, lies 376 meV per atom above the crystal. Its unrelaxed path's barrier is 376 meV per atom, and it carries 31.3 μC/cm²."]}, "run_times": {"this_property": ["r²SCAN relaxation, 4 runs (10 atoms): from 12 s (45 k-points, 2 steps) to 37 s (48 k-points, 8 steps) on 4 vCPUs, summing to 83 s.", "r²SCAN single point, 2 runs (10 atoms): 15 s (162 k-points) and 17 s (135 k-points) on 4 vCPUs (AMD EPYC).", "r²SCAN single point with band energies, 2 runs (10 atoms): 9 s (135 k-points, bands at 99 k-points) and 9 s (45 k-points, bands at 92 k-points) on 16 vCPUs (AMD EPYC).", "r²SCAN single point with band energies, 2 runs (10 atoms): 14 s (135 k-points, bands at 8 k-points) and 14 s (45 k-points, bands at 15 k-points) on 4 vCPUs (AMD EPYC).", "r²SCAN single point with Berry-phase polarisation, 6 runs (10 atoms, 405 k-points): 71 s to 1.7 min each on 4 vCPUs (AMD EPYC), summing to 9.4 min.", "r²SCAN single point with Berry-phase polarisation, 10 runs (10 atoms, 405 k-points): 37 to 88 s each on 16 vCPUs (AMD EPYC), summing to 9.1 min.", "Together these used 3.3 vCPU-hours."]}}